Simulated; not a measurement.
{"formula": "C9H21O4P", "space_group": "P6_3", "property": "band gap", "method": {"name": "HSE06, without phonons or spin–orbit coupling, but for the values that name the coupling", "program": "dft", "known_error": "In our tests on crystals of molecules or rare-gas atoms, HSE06's gap was 2 to 4.6 eV narrower than our G₀W₀'s and 3.8 narrower than one measured band gap, though 0.3 above one edge of absorption."}, "values": {"band_gap_eV": 7.17, "gap_type": "indirect", "valence_top_at": "A", "conduction_bottom_at": "K", "least_direct_gap_eV": 7.32, "least_direct_gap_at": "K", "band_gap_with_spin_orbit_eV": 7.17}, "structure": {"cell": {"a": 9.623, "c": 6.914}, "sites": [["C", "6c", 0.0347, 0.3938, 0], ["C", "6c", 0.0616, 0.7803, 0.5647], ["C", "6c", 0.212, 0.4679, 0.0525], ["H", "6c", 0.0153, 0.5388, 0.5695], ["H", "6c", 0.0247, 0.8539, 0.483], ["H", "6c", 0.0196, 0.3992, 0.8439], ["H", "6c", 0.038, 0.7895, 0.7185], ["H", "6c", 0.1326, 0.7381, -0.0009], ["H", "6c", 0.2263, 0.4741, 0.2102], ["H", "6c", 0.2192, 0.4823, 0.6025], ["P", "2b", "1/3", "2/3", 0.9566], ["O", "2b", "1/3", "2/3", 0.7355], ["O", "6c", 0.1546, 0.3828, 0.53]], "relaxed_in": "r²SCAN+rVV10", "starting_structure": "a measured one from the Crystallography Open Database"}, "ground_state": {"method": "r²SCAN+rVV10", "program": "dft", "energy_above_hull_meV_per_atom": 126, "band_gap_eV": 5.99, "magnetic_order": "none"}, "notes_on_the_results": {"notes": ["Spin–orbit coupling doesn't change the gap in r²SCAN on this structure, and so is taken not to change HSE06's.", "The remaining notes are on the crystal's structure and ground state.", "Its volume ends 6% smaller than in the measured structure from which it began. The calculation leaves out thermal and zero-point expansion."]}, "run_times": {"this_property": ["HSE06 single point with band energies (70 atoms, 12 k-points, bands at 6 k-points): 31 s on 16 vCPUs (AMD EPYC).", "r²SCAN single point, 2 runs (70 atoms): 7 s (36 k-points) and 12 s (96 k-points) on 16 vCPUs (AMD EPYC).", "r²SCAN single point with band energies, 2 runs (70 atoms, 36 k-points): 14 s (bands at 25 k-points) and 29 s (bands at 49 k-points) on 16 vCPUs (AMD EPYC).", "r²SCAN+SOC single point with band energies (70 atoms, 36 k-points, with a search for the band edges over many further k-points): 73 s on 16 vCPUs (AMD EPYC).", "Together these used 44 vCPU-minutes.", "Of these, the runs added for a study of the band edges with spin–orbit coupling (methods run: r²SCAN, r²SCAN+SOC) used 36 vCPU-minutes.", "A calculation may also rest on runs that weren't added for it."]}}